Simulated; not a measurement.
{"formula": "CaMg2MnS4", "space_group": "I4/mmm", "property": "band gap and magnetic moments under pressure", "method": {"name": "r²SCAN, from cells of slightly less and more volume with the shape and atoms relaxed, at 0 K", "program": "dft", "known_error": "In our tests of r²SCAN on nine mostly stiff crystals without moments, the gap's dE/d ln V was on average 1.0 eV from the measured one and its dE/dP 7 meV per GPa, though a soft crystal's error per GPa can be many times that, and those tests say nothing of a magnet's slopes."}, "notes": ["The remaining notes are on the crystal's structure and ground state.", "r²SCAN can choose the wrong magnetic order, or give one to a crystal that really has none."], "caution": "Some of these results are doubtful; see the notes after them.", "values": {"gap_slope_with_pressure_meV_per_GPa": null, "gap_slope_with_log_volume_eV": null, "least_direct_gap_slope_with_log_volume_eV": 2.81, "log_moment_slope_with_log_volume": 0.13, "hydrostatic_bulk_modulus_GPa": 74.1}, "structure": {"cell": {"a": 5.374, "c": 10.542}, "sites": [["Ca", "2a", 0, 0, 0], ["Mg", "4d", 0, 0.5, 0.25], ["Mn", "2b", 0, 0, 0.5], ["S", "4c", 0, 0.5, 0], ["S", "4e", 0, 0, 0.2623]], "relaxed_in": "r²SCAN", "starting_structure": "a calculated one from the Alexandria database"}, "ground_state": {"method": "r²SCAN", "program": "dft", "energy_above_hull_meV_per_atom": 61, "band_gap_eV": 2.35, "magnetic_order": "antiferromagnetic"}, "notes_on_the_results": {"notes": ["With 2% less and more volume (steps of 0.02 in ln V), and the shape and atoms relaxed, in the same magnetic order, the pressure changes by +1.54 and −1.42 GPa, which is a bulk modulus of 74.1 GPa. Each 1% of volume changes a by 0.36% and c by 0.29%.", "The r²SCAN gap changes by −54 meV when squeezed and by +2 meV when stretched. Those make no single slope, as the bottom of the conduction bands moves to another k-point when squeezed. The squeezed side alone gives a dE/d ln V of 2.70 eV and the stretched side 0.09, and neither counts as a result.", "The least direct gap changes by −59 meV when squeezed and by +54 meV when stretched, so its dE/d ln V is 2.81 eV and its dE/dP is −38.0 meV per GPa.", "The integral of the spin density's size, which is 0.60 μB per atom, changes by −0.27% when squeezed and by +0.26% when stretched, so d ln m/d ln V is 0.13.", "The remaining notes are on the crystal's structure and ground state.", "Without a U, the gap in r²SCAN of a compound with moments on an open d shell can be several times too narrow."]}, "run_times": {"this_property": ["r²SCAN relaxation in a fixed cell, 6 runs (16 atoms, 128 k-points, spin-polarised): from 11 s (1 step) to 15 s (2 steps) on 16 vCPUs (AMD EPYC), summing to 82 s.", "r²SCAN single point with band energies, 3 runs (16 atoms, 128 k-points, bands at 37 k-points, spin-polarised): 17 to 18 s each on 16 vCPUs (AMD EPYC), summing to 53 s.", "Together these used 36 vCPU-minutes."]}}